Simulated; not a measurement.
{"formula": "AcAgF4", "space_group": "P4/mmm", "property": "Bader charges", "method": {"name": "r²SCAN, with Bader's analysis of the density", "program": "our DFT code", "known_error": "In our tests on over 100 crystals, our DFT code's and VASP's mean charges of an element differed by 0.01 e in the median, and by about 0.3 e at most, in perchlorates, where our DFT code's match a calculation with all the electrons."}, "notes": ["A Bader charge is not an oxidation state: in a salt it's usually smaller, and in an alloy it also counts how the atoms share the space.", "Our own script averages the atoms' charges, and gives any maximum of the density on a bond between two like atoms of a non-metal or metalloid to those atoms.", "The values leave out spin–orbit coupling.", "The remaining notes are on the crystal's structure and ground state.", "r²SCAN puts Cu's and Ag's filled d levels too high, so such a compound's gap is typically 1 to 2 eV too narrow, and can close.", "With spin–orbit coupling a gap in r²SCAN is usually too narrow, so it needn't be nearer the real one than the gap without."], "values": {"mean_charges_e": {"Ag": 0.81, "Ac": 2.48, "F": -0.82}, "mean_basin_volumes_Å3": {"Ag": 19.7, "Ac": 21.3, "F": 14.8}}, "structure": {"cell": {"a": 4.206, "c": 5.75}, "sites": [["Ag", "1a", 0, 0, 0], ["Ac", "1d", 0.5, 0.5, 0.5], ["F", "4i", 0, 0.5, 0.2614]], "relaxed_in": "r²SCAN", "starting_structure": "a calculated one from the Alexandria database"}, "ground_state": {"method": "r²SCAN", "program": "our DFT code", "energy_above_hull_meV_per_atom": 84, "magnetic_order": "none"}, "notes_on_the_results": {"notes": ["The remaining notes are on the crystal's structure and ground state.", "The crystal's relaxation began in space group C2/m with 6 atoms in the primitive cell, and ended within 0.03 Å of the higher symmetry of space group P4/mmm."]}, "run_times": {"this_property": ["Our DFT code, r²SCAN single point with Bader charges (6 atoms, 405 k-points): 28 s on 4 vCPUs (Intel Xeon)."]}}